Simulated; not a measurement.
{"formula": "Ba6NiPt", "space_group": "P-31c", "property": "magnetic ground state among collinear orders", "method": {"name": "r²SCAN", "program": "dft", "known_error": "On metals of V to Ni other than oxides and halides in our tests, it told rightly whether a magnet has a net moment or is an antiferromagnet in 82 of 96, made strong magnets' net moments 14% too large on average, and gave moments to 13 of 22 that have no magnetic order. Its competing phases and elements may have used any of our builds. Put on one zero, their energies agreed within 0.13 meV per atom in nine of ten, but about one magnetic run in fifty ended in another state."}, "notes": ["The moments are spins alone, and a site's is that within a sphere whose radius is about 0.4 of its atom's shortest bond.", "The values with spin–orbit coupling rest on a further run, with no atom moved and the spins started along c. All the others leave it out.", "Moments that are too large can reverse the polarisation's sign, as they do in iron.", "In our tests r²SCAN made most magnetic metals' net moments too large, a few by over half. A weak moment can be several times too large, and even a large one may not be real."], "caution": "Some of these results are doubtful; see the notes after them.", "structure": {"cell": {"a": 7.806, "c": 14.857}, "sites": [["Ba", "12i", 0.0144, 0.3338, 0.1243], ["Ni", "2b", 0, 0, 0], ["Pt", "2c", "1/3", "2/3", 0.25]], "relaxed_in": "r²SCAN", "starting_structure": "a calculated one from the Alexandria database"}, "values": {"magnetic_order": "ferrimagnetic", "kind_of_order_is_decided_in_this_method": false, "net_moment_μB_per_formula_unit": 0.2, "magnetisation_T": 0.006, "site_moments_μB": {"Ni": [0.21, -0.13]}, "spin_polarisation_at_fermi_level_percent": -6, "with_spin_orbit": {"sizes_of_spin_moments_μB": {"Ni": 0.16}, "net_spin_moment_μB_per_formula_unit": 0.21}, "without_it_on_the_same_k_points": {"sizes_of_spin_moments_μB": {"Ni": 0.17}, "net_spin_moment_μB_per_formula_unit": 0.2}, "list_of_orders": [{"order": "the ground state's order (spins opposed in half of the Ni–Ni pairs at 7.44 Å)", "energy_meV_per_magnetic_atom": 0.0}, {"order": "parallel spins", "energy_meV_per_magnetic_atom": 0}, {"order": "parallel spins (0.1 μB on Ni)", "energy_meV_per_magnetic_atom": 7.5}, {"order": "no moments", "energy_meV_per_magnetic_atom": 29}]}, "ground_state": {"method": "r²SCAN", "program": "dft", "energy_above_hull_meV_per_atom": 45}, "notes_on_the_results": {"notes": ["By their coarse meshes of k-points, the list's energies can be several meV off.", "The polarisation is averaged over about 0.1 eV, and is negative since it favours the minority spin.", "The magnetic order is undecided, since the lowest states are too close to rank with confidence. The values are for one of them. Spins are opposed in half of the Ni–Ni pairs at 7.43 Å and in none at 7.81 Å.", "This is the lowest state found from seven collinear starts. The list's distances and energies, per Ni, are from rougher runs with fewer k-points, on the structure relaxed from parallel spins. The best other state turns over less often than the simplest orders do, as with two layers up and two down, or unevenly, as with one spin in four. None of those simplest orders was found below the state without moments. Against parallel spins, that lies at +36 meV per Ni with the full k-points.", "In its magnetic order, a distortion shifts atoms by up to 0.02 Å, which is averaged out in the structure that is given."]}}